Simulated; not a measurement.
{"formula": "HfMnSb2", "space_group": "P-3m1", "property": "orbital make-up of the electronic states", "method": {"name": "r²SCAN, with Löwdin's projections of the states", "program": "our DFT code", "known_error": "In our tests on 61 crystals, our DFT code and VASP agreed within 0.05 eV on a centre and 1 point on a share nine times in ten, but another choice of orbitals often changes a share by 10 to 60% of itself, and typically moves a centre by 0.1 eV, or by 0.3 for an early metal's d and 0.7 for a metal's p."}, "notes": ["Our DFT code projects the states on free atoms' orbitals, made orthogonal by Löwdin's method, and our own script averages over energy, so counts and shares are approximate.", "A shell's centre is the mean energy of the middle 80% of its filled states, over all its element's atoms, and its marks are the means around their 10% and 90% points. Its count includes its share of the bonds, so a formally empty shell has one too.", "Energies are from the Fermi level, and states are counted down to −12 eV, or −17 for Hf 5d, Sb 5s and Sb 5p. A shell may have gaps between its marks, so its centre is a mean and needn't be a level. Weight in a distant band can pull a mark far out, and the centre too.", "Densities of states are of both spins, and are converged to about 5%, except beside narrow peaks and in dips. Those at the Fermi level are averaged over about 0.1 eV, so beside a steep edge they take in its tail.", "The rest of the states lies in shells that aren't named, such as most elements' outer s, or in no orbital, as between the atoms. Most metals' empty p shells aren't projected on, so their neighbours' counts and shares take in part of that weight.", "These states are calculated without spin–orbit coupling, which would split Hf 5d and Sb 5p.", "The remaining notes are on the crystal's structure and ground state.", "r²SCAN can give a metal moments that are too large, or that the real one lacks, and can choose the wrong order."], "structure": {"cell": {"a": 4.076, "c": 6.514}, "sites": [["Hf", "1a", 0, 0, 0], ["Mn", "1b", 0, 0, 0.5], ["Sb", "2d", "1/3", "2/3", 0.2636]], "relaxed_in": "r²SCAN", "starting_structure": "a calculated one from the Materials Cloud three-dimensional crystals database, as copied in the data set Massive Atomic Diversity"}, "values": {"filled_shells": {"Hf 5d": {"electrons_per_atom": 3.1, "centre_eV": -2.58, "lower_mark_eV": null, "upper_mark_eV": -0.5}, "Mn 3d": {"electrons_per_atom": 5.5, "centre_eV": -3.47, "lower_mark_eV": -4.5, "upper_mark_eV": -1.5}, "Sb 5s": {"electrons_per_atom": 1.6, "centre_eV": -9.82, "lower_mark_eV": -10.8, "upper_mark_eV": -6.6}, "Sb 5p": {"electrons_per_atom": 3.8, "centre_eV": -3.12, "lower_mark_eV": -5.2, "upper_mark_eV": -1.2}}, "states_at_the_fermi_level_per_eV_per_atom": 0.38, "mean_states_per_eV_per_atom_in_ranges_from_the_fermi_level": {"−1.5 to 0 eV": 0.42, "−0.3 to 0 eV": 0.4, "0 to 0.3 eV": 0.37, "0 to 1.5 eV": 0.6}, "shares_at_the_fermi_level_percent": {"Hf 5d": 42, "Sb 5p": 30, "Mn 3d": 21, "Sb 5s": 2, "the rest": 5}, "states_at_the_fermi_level_per_eV_per_atom_of_its_element": {"Hf 5d": 0.64, "Mn 3d": 0.32, "Sb 5s": 0.012, "Sb 5p": 0.22}}, "ground_state": {"method": "r²SCAN", "program": "our DFT code", "energy_above_hull_meV_per_atom": 0, "magnetic_order": "ferromagnetic"}, "notes_on_the_results": {"notes": ["Part of Hf 5d lies far down, among the s bands, which pull its lower mark down to −7.5 eV, so that isn't given as a value.", "Within 1.5 eV of the Fermi level the density of states, per eV and atom and averaged over about 0.1 eV, is highest (1.04) at +1.25 eV. Within 1.5 eV of the Fermi level it is lowest (0.29) at +0.45 eV."]}, "run_times": {"this_property": ["Our DFT code, r²SCAN single point with density of states (4 atoms, 600 k-points, 3,610-point k-mesh for the density of states, spin-polarised): 15 s on 16 vCPUs (AMD EPYC)."]}}